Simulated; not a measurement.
{"material": "amorphous Sb₂S₃", "nominal_atomic_percent": {"S": 60.0, "Sb": 40.0}, "how_its_cells_were_made": "A learned potential (a NEP) cooled 6 melts of about 100 atoms (starting temperature 1200 K) at 0.7 K/ps, under 0.3 GPa, and another, PET-MAD, annealed them. VASP, in r²SCAN+rVV10 without spin, then relaxed each glass's atoms and volume at 0 K. The melts were cooled under a load, which was chosen to bring six trial glasses near their measured densities. So fast a quench leaves more disorder than a real glass has, and the composition may really crystallise or unmix.", "cell": "Number 1 of 6. One cell's values scatter about the glass's.", "atoms_in_the_cell": {"S": 60, "Sb": 40}, "structure": {"method": "A learned potential's quench, last relaxed in r²SCAN+rVV10 by our DFT code.", "cubic_cell_side_angstrom": 14.128, "positions_angstrom": {"S": [[7.56, 9.25, 4.74], [10.46, 13.8, 3.23], [12.52, 6.23, 5.48], [6.93, 6.98, 2.09], [6.75, 8.06, 13.16], [10.9, 3.14, 4.2], [3.5, 1.4, 3.61], [5.57, 2.82, 0.04], [0.67, 3.96, 9.12], [8.68, 1.46, 0.7], [11.34, 4.16, 8.01], [1.34, 4.34, 4.57], [4.12, 4.88, 7.6], [7.6, 11.39, 1.28], [6.04, 13.49, 13.12], [0.82, 7.7, 3.38], [11.96, 5.44, 12.19], [3.38, 10.45, 4.85], [4.06, 12.32, 1.74], [0.31, 12.25, 6.79], [2.54, 1.3, 11.61], [5.77, 13.26, 9.41], [8.69, 5.33, 10.43], [1.49, 1.46, 6.82], [4.49, 4.58, 2.86], [12.87, 11.11, 2.33], [11.7, 13.51, 13.36], [3.95, 8.13, 1.56], [12.73, 7.98, 0.61], [6.13, 2.69, 9.87], [11.23, 10.97, 5.65], [8.97, 7.36, 7.35], [13.3, 9.41, 8.33], [11.96, 0.48, 6.47], [8.85, 13.22, 11.77], [0.21, 11.05, 13.59], [10.21, 5.21, 1.11], [1.76, 5.85, 0.15], [11.67, 1.98, 11.01], [6.93, 1.93, 3.7], [0.67, 7.05, 10.73], [3.01, 12.08, 12.26], [0.06, 12.92, 10.39], [8.17, 3.37, 7.09], [8.8, 0.2, 8.28], [6.86, 5.41, 5.15], [5.34, 8.0, 7.2], [3.95, 13.54, 6.73], [9.12, 8.82, 10.71], [3.35, 8.4, 12.28], [9.73, 9.03, 1.91], [12.0, 10.25, 11.22], [6.53, 12.41, 4.42], [5.87, 10.34, 10.67], [12.66, 2.66, 0.5], [13.93, 1.37, 3.62], [3.56, 4.76, 11.22], [1.59, 7.02, 7.02], [0.95, 0.12, 0.81], [2.76, 10.19, 8.35]], "Sb": [[9.89, 1.13, 5.19], [5.17, 3.19, 4.81], [7.34, 3.36, 1.68], [13.68, 1.03, 13.11], [8.64, 11.25, 3.57], [13.6, 2.47, 5.82], [6.51, 1.09, 7.97], [2.13, 13.92, 5.14], [9.4, 3.21, 9.25], [10.25, 4.91, 5.88], [10.21, 6.99, 9.45], [8.78, 7.45, 3.58], [12.43, 12.73, 4.35], [6.82, 8.06, 10.7], [2.49, 13.41, 10.21], [3.7, 3.17, 9.35], [4.19, 6.58, 13.74], [13.9, 6.21, 8.57], [6.83, 5.92, 7.62], [10.66, 6.97, 13.67], [11.14, 13.73, 10.92], [3.17, 0.01, 13.73], [1.42, 8.14, 0.99], [11.94, 10.87, 13.65], [8.0, 12.31, 9.6], [0.98, 9.75, 6.65], [0.31, 10.55, 11.17], [7.22, 1.52, 12.78], [1.04, 4.73, 11.5], [6.28, 13.5, 1.51], [12.09, 8.89, 2.88], [4.6, 11.13, 6.87], [13.65, 5.58, 3.43], [10.8, 3.5, 13.26], [5.25, 10.63, 3.18], [5.11, 10.0, 13.01], [1.61, 2.72, 2.64], [3.52, 7.16, 8.61], [5.17, 6.8, 3.8], [12.32, 11.65, 7.81]]}}, "density": {"method": "The volume that VASP's r²SCAN+rVV10 gave after the learned potential's quench.", "known_error": "It was about 4% under the measured density in 32 chalcogenide glasses and films.", "g_per_cm3": 4.0}, "thermal_conductivity": {"method": "Calculated by the harmonic theory of Allen and Feldman, in r²SCAN+rVV10 without spin, by our plane-wave PAW DFT code. That relaxed the cell's atoms again at its volume, to 0.003 eV/Å, and found its force constants by perturbation theory, at 300 eV and Γ. They were interpolated to 4×4×4 wavevectors, with the long-ranged forces of the Born charges. A mode's diffusivity sums its couplings to the others by the heat flux, and we gave that sum's delta function a Gaussian's standard deviation of 0.48 meV, which is four spacings of the lower half of the modes. The modes have Bose–Einstein statistics, and the structure is frozen at every temperature. Anharmonicity, the long free paths of sound waves, any electrons' heat and a film's interfaces are left out.", "known_error": "It usually reads low, and it failed its check on changes. For about 35 chalcogenide glasses and films at room temperature, it gave a median of about 0.75 of the measured value, and 0.6 to 1.15 for eight in ten. Most bulk selenides read about 0.7, as did Ge₂Sb₂Te₅, the best-measured film, while one laboratory's films and two Te-rich glasses mostly read high. It followed the changes among bulk Ge–Ga–Se glasses, but among like tellurides it did worse than assuming none. Other temperatures are unchecked, and many such glasses soften or crystallise below 600 K.", "at_300_k_w_per_m_k": 0.222, "along_x_y_and_z_at_300_k_w_per_m_k": [0.236, 0.237, 0.194], "by_temperature_w_per_m_k": {"100 K": 0.168, "150 K": 0.195, "200 K": 0.21, "250 K": 0.217, "300 K": 0.222, "400 K": 0.227, "500 K": 0.23, "600 K": 0.231}}, "dielectric_response": {"method": "Perturbation theory in r²SCAN+rVV10 by our DFT code, on one shifted k-point, with the ions' part from the harmonic modes at Γ. One soft mode can dominate that part in a cell.", "known_error": "These weren't checked against measurements, and defect levels in a quenched cell's gap can inflate them. In 99 chalcogenide cells the electronic constant was a median 6% above that of a method in VASP, and the static one 9%.", "electronic_dielectric_constant": 7.72, "static_dielectric_constant": 22.8, "mean_born_charges_e": {"S": -2.16, "Sb": 3.25}}, "run_times": ["r²SCAN+rVV10 relaxation, perturbation theory with a field and Allen–Feldman sums in our DFT code (100 atoms): 674 s on 16 vCPUs (AMD EPYC)."]}